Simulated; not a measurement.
{"material": "amorphous SiO₂/largely crystalline HfO₂ with an oxide layer of Tc", "family": "dipole layers between amorphous silica and largely crystalline hafnia", "design": {"dopant": "Tc", "codopant": null, "share": 50}, "added_cations_1e14_per_cm2": {"Tc": 7.26}, "method": "Learned potentials made this structure. NEP89 quenched the two films, and PET-MAD relaxed them, and then, with every mass set to 25 u, melted the middle of the stack at 5000 K, held it at 3200 K for 4.5 ps, cooled it to 1400 K in 9 ps and then to 100 K, and relaxed it. r²SCAN at 500 eV (PAW, Γ point, dipole correction) then relaxed it for up to 12 steps, towards 0.12 eV/Å. Atoms tagged 0 stayed where the potentials put them, and those tagged 2 moved as one body. The undoped stacks' and crystalline oxides' values were calculated beforehand in the DFT code, with the same PAW files. A threshold shift is the vacuum step of a blank, which is the same stack with a layer of HfO₂, less this stack's. In trials with Tc alone, no chain of bonds joined the silica to the hafnia in 8 of 11 cells. The shift of such a cell is that of two separate faces with the oxide between them, and not of a bonded gate stack.", "check_against_measurements": "This method missed its check: for six elements, differences between mean shifts were 0.32 V off, where 0.25 was allowed and predicting no change gives 0.44. That supports a large change's direction, and not its size. The other quantities are unchecked. No measured shift was compared for Tc.", "limits": "There is no silicon channel, gate metal or fixed charge, and the layer was put at the interface by hand. The potentials have no explicit long-range electrostatics. PET-MAD's energies favour large dipoles more than r²SCAN's do, so it probably exaggerates differences between layers. The slab's free faces can set its gap. The melt's height is fixed by an assumed volume for each oxide, which the added thickness mostly repeats.", "note": "This is one small glass. Its step scatters from glass to glass by 0.6 to 1.2 V, depending on the layer, so only the mean of many is a prediction. A state's shares are as the DFT code divides it among the atoms, and another division would give other shares.", "zero_of_the_shifts": "The blank only adds HfO₂ to HfO₂, which should shift nothing, yet its vacuum step lies 0.26 ± 0.05 V from that of the stack with no layer, for an unknown cause. So the zero of these shifts is unsure by about that much, and those from the blank were mostly more negative than the measured ones.", "r2SCAN": {"vacuum_step_hafnia_less_silica_eV": -2.105, "slab_gap_eV": 0.69, "highest_filled_state_shares": {"O": 0.37, "Si": 0.0, "Hf": 0.0, "Tc": 0.63}, "lowest_empty_state_shares": {"O": 0.47, "Si": 0.0, "Hf": 0.04, "Tc": 0.49}, "threshold_shift_V": 0.106, "largest_force_left_eV_per_angstrom": 0.565, "dopants": {"Tc": {"effective_coordination_number": 3.89, "oxygen_bond_angstrom": 1.726, "share_of_its_oxygens_on_Si": 0.0, "share_of_its_oxygens_on_Hf": 0.3}}, "Si_O_Si_bridges": 48, "oxygens_on_one_Si": 0, "O_O_bonds": 1}, "HSE06_on_that_structure": {"vacuum_step_hafnia_less_silica_eV": -2.333, "slab_gap_eV": 1.537}, "structure_from_the_learned_potentials": {"cell_angstrom": [10.5, 10.5, 32.0], "elements": "O O O O Si O O Si O O O Si O O Si O O Si O O O O O O O O O O Si O Si O Si O O Si O Si O O O O Si O Si O O Si O O Si Si Si O O Si O O O O O Si Si O Si Si O Si Si Si O O O O O O O O O O O Hf Hf O Hf Hf O O O O O O O O O O O O O Hf O Hf O Hf O O O Hf O O O O Hf O O O O O Hf O Hf O Hf Hf Hf Hf Hf Hf Hf Hf O O O Hf Hf O O Hf O O O Hf O Hf Tc O Tc O O O O O Tc Tc O Tc O O O O O O Tc O O O Tc O O O O O O O O O O Tc O O", "tags": "101111010100111100110011010010011000100010010101010101110000000101001001112111112221212111222121222222121211122211112212112111112122122222221112111111111111111111111111111111111111", "positions_angstrom": [[1.313, 1.932, 9.697], [8.316, 8.392, 5.213], [4.897, 3.922, 11.42], [1.322, 0.357, 11.804], [1.445, 1.902, 11.329], [8.777, 4.707, 11.967], [6.318, 6.711, 5.034], [4.433, 2.365, 11.333], [1.421, 1.264, 5.288], [6.615, 0.588, 9.9], [6.534, 1.057, 5.713], [5.37, 5.598, 5.726], [4.544, 9.388, 10.122], [4.399, 5.057, 9.257], [8.55, 8.862, 11.276], [0.205, 2.818, 11.852], [9.181, 1.003, 5.354], [1.27, 0.757, 8.585], [7.751, 10.1, 11.998], [8.156, 2.149, 11.486], [0.269, 9.429, 5.489], [5.67, 9.144, 5.521], [8.132, 7.422, 11.92], [3.3, 7.435, 8.895], [2.613, 5.385, 7.329], [6.67, 5.624, 10.674], [7.86, 4.992, 7.89], [8.038, 2.604, 7.071], [5.084, 5.361, 10.688], [3.978, 0.631, 5.489], [2.709, 4.539, 5.945], [9.118, 6.172, 9.836], [3.661, 8.029, 10.376], [3.137, 3.019, 6.242], [5.168, 0.045, 7.786], [8.206, 8.943, 8.113], [1.136, 9.857, 9.379], [0.126, 0.5, 5.872], [1.202, 4.577, 5.352], [2.591, 0.856, 7.658], [2.897, 2.386, 11.885], [9.595, 8.329, 7.534], [6.825, 8.054, 5.795], [4.409, 6.793, 11.17], [2.78, 1.459, 6.157], [4.292, 1.581, 9.888], [8.992, 4.563, 5.551], [8.164, 5.992, 11.157], [10.44, 6.802, 5.56], [5.64, 1.511, 12.112], [10.389, 5.257, 6.033], [1.101, 9.488, 10.967], [3.793, 6.082, 8.17], [10.16, 8.936, 11.416], [9.397, 3.615, 9.657], [7.05, 0.97, 11.417], [3.939, 5.173, 5.057], [8.042, 10.459, 7.548], [7.034, 8.044, 7.424], [0.086, 0.824, 7.484], [4.993, 6.322, 7.126], [9.786, 8.22, 5.919], [7.77, 4.099, 6.541], [8.159, 8.877, 9.704], [9.235, 4.966, 8.76], [5.11, 0.246, 9.384], [6.305, 4.276, 5.882], [5.329, 0.082, 6.163], [9.267, 3.31, 11.257], [7.97, 1.132, 6.436], [10.423, 5.112, 7.668], [2.296, 8.412, 11.171], [10.156, 1.629, 21.324], [2.015, 3.683, 22.588], [5.872, 7.001, 26.912], [10.021, 7.034, 23.319], [1.621, 5.878, 20.72], [10.054, 3.415, 23.264], [4.744, 7.048, 23.297], [4.904, 1.61, 21.316], [8.635, 1.749, 25.149], [1.915, 8.746, 26.538], [4.501, 10.498, 25.439], [3.897, 4.502, 13.915], [9.749, 3.499, 25.439], [5.95, 5.289, 22.846], [5.913, 5.244, 24.956], [3.942, 8.791, 13.547], [4.332, 10.474, 15.68], [6.653, 8.66, 14.518], [8.314, 6.995, 26.964], [3.062, 10.497, 26.962], [3.386, 5.248, 25.15], [7.266, 3.708, 22.613], [0.622, 6.999, 26.91], [7.336, 10.494, 23.132], [5.872, 3.497, 26.913], [0.665, 8.745, 24.953], [3.063, 3.497, 26.966], [1.914, 5.247, 26.538], [8.314, 10.496, 26.962], [7.167, 8.746, 26.539], [4.803, 8.744, 21.407], [1.915, 1.745, 26.538], [10.05, 8.726, 21.43], [0.663, 5.248, 24.952], [10.067, 0.007, 23.29], [3.54, 10.44, 21.678], [2.028, 6.908, 22.989], [3.386, 1.748, 25.149], [8.637, 8.746, 25.149], [8.634, 5.248, 25.148], [6.192, 8.755, 22.864], [6.199, 5.427, 14.969], [2.405, 1.607, 21.269], [9.61, 5.25, 21.529], [8.314, 3.498, 26.966], [5.913, 1.739, 24.956], [6.252, 1.742, 22.809], [0.662, 1.738, 24.954], [8.744, 7.127, 21.641], [0.117, 3.754, 19.609], [7.166, 1.745, 26.54], [0.946, 8.756, 22.852], [3.499, 7.14, 21.586], [0.724, 5.284, 22.838], [3.68, 3.241, 21.427], [0.997, 1.726, 22.81], [4.5, 3.498, 25.442], [8.935, 3.257, 21.453], [3.063, 6.997, 26.963], [5.914, 8.745, 24.956], [4.8, 10.499, 23.303], [9.751, 10.498, 25.437], [7.166, 5.247, 26.54], [3.386, 8.747, 25.149], [0.622, 3.499, 26.908], [4.501, 6.999, 25.439], [5.873, 10.498, 26.912], [0.622, 10.497, 26.91], [2.108, 10.484, 23.154], [8.789, 10.454, 21.631], [7.542, 8.79, 21.321], [9.751, 6.998, 25.437], [6.544, 1.691, 16.718], [3.939, 9.812, 18.997], [6.717, 4.866, 19.389], [4.796, 3.408, 23.255], [1.36, 5.518, 17.863], [2.238, 8.324, 17.538], [8.727, 8.583, 17.093], [4.043, 7.51, 14.169], [1.462, 4.754, 19.345], [3.77, 8.322, 18.206], [1.567, 10.447, 14.859], [8.229, 8.651, 18.684], [4.855, 8.043, 16.812], [5.373, 3.854, 19.609], [4.315, 5.239, 21.54], [3.844, 7.042, 19.401], [6.539, 8.619, 18.699], [8.126, 3.872, 19.545], [4.932, 4.348, 15.218], [6.81, 5.938, 20.811], [7.899, 2.572, 17.174], [6.648, 5.652, 17.912], [5.109, 8.783, 15.035], [5.716, 2.642, 15.366], [7.272, 6.91, 23.056], [2.872, 3.746, 19.465], [2.161, 0.839, 17.39], [4.142, 4.778, 16.646], [7.654, 1.649, 21.285], [2.866, 2.368, 15.224], [8.817, 10.14, 19.398], [8.868, 7.192, 19.475], [5.521, 1.567, 18.047], [2.688, 0.78, 15.789], [7.047, 0.147, 16.253], [2.302, 8.817, 21.272]]}, "structure_after_r2SCAN": {"cell_angstrom": [10.5, 10.5, 32.0], "elements": "O O O O Si O O Si O O O Si O O Si O O Si O O O O O O O O O O Si O Si O Si O O Si O Si O O O O Si O Si O O Si O O Si Si Si O O Si O O O O O Si Si O Si Si O Si Si Si O O O O O O O O O O O Hf Hf O Hf Hf O O O O O O O O O O O O O Hf O Hf O Hf O O O Hf O O O O Hf O O O O O Hf O Hf O Hf Hf Hf Hf Hf Hf Hf Hf O O O Hf Hf O O Hf O O O Hf O Hf Tc O Tc O O O O O Tc Tc O Tc O O O O O O Tc O O O Tc O O O O O O O O O O Tc O O", "tags": "101111010100111100110011010010011000100010010101010101110000000101001001112111112221212111222121222222121211122211112212112111112122122222221112111111111111111111111111111111111111", "positions_angstrom": [[1.327, 1.926, 9.704], [8.316, 8.392, 5.213], [4.847, 3.971, 11.481], [1.314, 0.352, 11.805], [1.448, 1.896, 11.335], [8.776, 4.704, 11.968], [6.318, 6.711, 5.034], [4.438, 2.392, 11.337], [1.421, 1.264, 5.288], [6.609, 0.586, 9.904], [6.534, 1.057, 5.713], [5.37, 5.598, 5.726], [4.498, 9.44, 10.12], [4.389, 5.071, 9.277], [8.541, 8.86, 11.275], [0.212, 2.823, 11.85], [9.181, 1.003, 5.354], [1.27, 0.757, 8.585], [7.747, 10.102, 11.994], [8.167, 2.144, 11.462], [0.269, 9.429, 5.489], [5.67, 9.144, 5.521], [8.125, 7.418, 11.912], [3.312, 7.442, 8.89], [2.613, 5.385, 7.329], [6.673, 5.601, 10.667], [7.86, 4.992, 7.89], [8.038, 2.604, 7.071], [5.08, 5.389, 10.701], [3.978, 0.631, 5.489], [2.709, 4.539, 5.945], [9.117, 6.172, 9.836], [3.657, 8.053, 10.362], [3.137, 3.019, 6.242], [5.168, 0.045, 7.786], [8.206, 8.943, 8.113], [1.136, 9.859, 9.38], [0.126, 0.5, 5.872], [1.202, 4.577, 5.352], [2.591, 0.856, 7.658], [2.904, 2.366, 11.904], [9.595, 8.329, 7.534], [6.825, 8.054, 5.795], [4.444, 6.846, 11.166], [2.78, 1.459, 6.157], [4.316, 1.641, 9.874], [8.992, 4.563, 5.551], [8.162, 5.988, 11.154], [10.44, 6.802, 5.56], [5.65, 1.543, 12.104], [10.389, 5.257, 6.033], [1.095, 9.483, 10.965], [3.793, 6.082, 8.17], [10.15, 8.935, 11.409], [9.406, 3.619, 9.658], [7.053, 0.974, 11.415], [3.939, 5.173, 5.057], [8.042, 10.459, 7.548], [7.034, 8.044, 7.424], [0.086, 0.824, 7.484], [4.993, 6.322, 7.126], [9.786, 8.22, 5.919], [7.77, 4.099, 6.541], [8.154, 8.878, 9.704], [9.235, 4.966, 8.76], [5.102, 0.278, 9.379], [6.305, 4.276, 5.882], [5.329, 0.082, 6.163], [9.272, 3.311, 11.255], [7.97, 1.132, 6.436], [10.423, 5.112, 7.668], [2.29, 8.405, 11.171], [10.556, 2.117, 21.48], [2.429, 4.224, 22.736], [6.306, 7.498, 27.042], [10.418, 7.541, 23.436], [1.964, 6.371, 20.821], [10.463, 3.922, 23.387], [5.163, 7.526, 23.437], [5.318, 2.145, 21.456], [9.068, 2.247, 25.28], [2.348, 9.244, 26.668], [4.935, 10.995, 25.569], [3.281, 5.301, 13.625], [10.182, 3.997, 25.569], [6.38, 5.79, 22.962], [6.347, 5.742, 25.086], [2.917, 9.383, 13.872], [3.665, 11.431, 15.616], [5.798, 9.522, 14.77], [8.748, 7.493, 27.094], [3.496, 10.995, 27.093], [3.82, 5.745, 25.28], [7.685, 4.212, 22.75], [1.055, 7.497, 27.04], [7.751, 11.007, 23.259], [6.306, 3.994, 27.044], [1.098, 9.243, 25.083], [3.496, 3.994, 27.096], [2.348, 5.744, 26.668], [8.747, 10.994, 27.092], [7.6, 9.244, 26.669], [5.197, 9.222, 21.569], [2.349, 2.242, 26.668], [10.448, 9.23, 21.549], [1.097, 5.745, 25.082], [10.478, 0.492, 23.429], [3.947, 10.958, 21.771], [2.433, 7.387, 23.116], [3.819, 2.246, 25.28], [9.07, 9.244, 25.279], [9.068, 5.746, 25.278], [6.598, 9.262, 22.988], [5.734, 6.25, 14.221], [2.813, 2.158, 21.436], [9.991, 5.76, 21.649], [8.747, 3.996, 27.096], [6.346, 2.237, 25.086], [6.667, 2.25, 22.934], [1.096, 2.236, 25.084], [9.144, 7.647, 21.706], [0.577, 4.143, 19.892], [7.599, 2.243, 26.67], [1.34, 9.256, 22.977], [3.903, 7.634, 21.722], [1.106, 5.791, 22.97], [4.088, 3.759, 21.575], [1.407, 2.234, 22.944], [4.934, 3.996, 25.572], [9.345, 3.756, 21.556], [3.496, 7.494, 27.094], [6.347, 9.242, 25.086], [5.225, 11.009, 23.428], [10.185, 10.996, 25.567], [7.599, 5.744, 26.67], [3.819, 9.245, 25.279], [1.056, 3.997, 27.038], [4.934, 7.497, 25.569], [6.306, 10.996, 27.042], [1.055, 10.995, 27.04], [2.506, 10.985, 23.262], [9.188, 10.96, 21.755], [7.927, 9.301, 21.446], [10.185, 7.495, 25.567], [6.082, 2.75, 16.563], [4.042, 10.654, 19.57], [7.149, 5.322, 19.437], [5.208, 3.926, 23.388], [1.62, 5.876, 17.988], [1.765, 9.259, 18.551], [9.39, 9.275, 17.178], [3.063, 8.192, 14.653], [1.838, 5.204, 19.496], [3.42, 9.241, 18.751], [0.915, 11.959, 15.162], [8.716, 9.266, 18.705], [4.118, 9.249, 17.134], [5.809, 4.319, 19.681], [4.754, 5.749, 21.623], [4.012, 7.763, 19.536], [7.042, 9.274, 18.53], [8.612, 4.398, 19.602], [4.463, 5.316, 14.81], [7.227, 6.362, 20.871], [7.225, 3.748, 17.338], [7.03, 6.287, 18.076], [4.226, 9.573, 15.212], [5.33, 3.649, 15.14], [7.684, 7.396, 23.134], [3.301, 4.284, 19.591], [1.884, 1.885, 17.675], [3.92, 6.07, 16.224], [8.057, 2.167, 21.407], [2.629, 3.593, 15.63], [9.241, 10.706, 19.557], [9.236, 7.782, 19.546], [4.87, 2.387, 17.683], [2.255, 1.98, 16.029], [6.83, 1.348, 16.029], [2.685, 9.294, 21.417]]}, "run_times": ["melt and quench of 2 cells with the learned potential PET-MAD, 64 runs (180 atoms): 2,883 to 8,793 s each on 4 vCPUs (AMD EPYC, Intel Xeon).", "r²SCAN relaxation, 114 runs (180 atoms): 167 to 1,161 s each on 16 vCPUs (AMD EPYC, Intel Xeon).", "HSE06 single point, 4 runs (180 atoms): 916 to 1,909 s each on 16 vCPUs (AMD EPYC, Intel Xeon).", "r²SCAN relaxation (180 atoms): 895 s on 16 vCPUs (AMD EPYC)."]}